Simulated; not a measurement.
{"formula": "W(PO4)2", "space_group": "P-3m1", "property": "spin–orbit splittings at the band edges", "method": {"name": "r²SCAN with spin–orbit coupling", "program": "dft", "known_error": "In our tests on 11 semiconductors with no atom heavier than tellurium, r²SCAN's split-off energies were typically 5% under the measured ones (in Carrier and Wei, arXiv:cond-mat/0403409), while its gaps are usually too narrow, and its spin splittings have had only one test against measurement (Sakano et al., arXiv:1205.3005)."}, "notes": ["The bands, and so the gap, were made self-consistent with spin–orbit coupling, with no atom moved.", "The crystal has an inversion, which with time reversal keeps every level twofold, so no band's spins are split.", "Coordinates of k are in the reciprocal axes of the conventional cell.", "The remaining notes are on the crystal's structure and ground state.", "The gap in r²SCAN+rVV10 is typically 20 to 30% too narrow, by our tests."], "values": {"r²SCAN_gap_without_the_coupling_eV": 2.14, "r²SCAN_gap_with_the_coupling_eV": 2.06, "valence_top_at": "near k = (0, 0, 0.08)", "conduction_bottom_at": "Γ", "valence_spin_splitting_meV": 0, "valence_spin_splitting_coefficient_α_eV_Å": 0, "conduction_spin_splitting_meV": 0, "conduction_spin_splitting_coefficient_α_eV_Å": 0}, "structure": {"cell": {"a": 5.133, "c": 5.666}, "sites": [["W", "1a", 0, 0, 0], ["P", "2d", "1/3", "2/3", 0.3074], ["O", "2d", "1/3", "2/3", 0.5649], ["O", "6i", 0.1738, 0.8262, 0.1908]], "relaxed_in": "r²SCAN+rVV10", "starting_structure": "a calculated one from the Alexandria database"}, "ground_state": {"method": "r²SCAN+rVV10", "program": "dft", "energy_above_hull_meV_per_atom": 49, "magnetic_order": "none"}, "notes_on_the_results": {"notes": ["Without the coupling, the conduction edge at Γ has three levels within 496 meV. With it, the second pair of levels there lies 452 meV higher than the first, and the third 807 meV higher. The closest fit to one threefold level has a split-off energy of 461 meV, with the reverse of the coupling's sign in p orbitals. That doesn't count as a value, since levels so far apart may be unrelated, and fit by chance.", "Without the coupling, the valence edge isn't a threefold level that lies clear of the other bands, so it gets no split-off energy.", "The remaining notes are on the crystal's structure and ground state.", "The crystal lies 49 meV per atom above another structure of this formula, one from the Materials Project in space group C2/m."]}, "run_times": {"this_property": ["r²SCAN single point, 2 runs (11 atoms): 4 s (100 k-points) and 6 s (448 k-points) on 4 vCPUs (AMD EPYC).", "r²SCAN single point with band energies, 2 runs (11 atoms, 100 k-points): 5 s (bands at 25 k-points) and 7 s (bands at 75 k-points) on 4 vCPUs (AMD EPYC).", "r²SCAN+SOC single point with band energies (11 atoms, 100 k-points, with a search for the band edges over many further k-points): 6 s on 16 vCPUs (Intel Xeon).", "Together these used 3.1 vCPU-minutes."]}}